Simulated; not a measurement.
{"formula": "Ca4DyO(BO3)3", "space_group": "Cm", "property": "elastic stiffness", "method": {"name": "r²SCAN, from the stresses under strains of about 1% with the atoms relaxed, at 0 K", "program": "our DFT code", "known_error": "In our tests of r²SCAN on semiconductors and insulators without moments, the bulk modulus was typically 6% from the measured one (167 crystals), and the shear modulus 4%, mostly too high (57)."}, "notes": ["The constants are the independent ones, in Voigt's notation, with x along a and y in the plane of a and b.", "The first three moduli are a polycrystal's, as Hill's means of Reuss's and Voigt's bounds, and they give the sound speeds and the Debye temperature. The hydrostatic bulk modulus is a single crystal's, in the limit of zero pressure. The minimum conductivity is Cahill's estimate of what vibrations alone would carry in the same solid fully disordered, at high temperature, and isn't the crystal's.", "An elastically stable crystal can still have unstable vibrations.", "With 4f held in the core, any softening from those electrons' order or their response to a strain is left out. In our tests on 19 such crystals of trivalent lanthanides, eight of them elements, the bulk modulus was typically 4% from the measured one.", "The remaining notes are on the crystal's structure and ground state.", "Dy is calculated as trivalent, with its 4f electrons held in the core, so their moment and levels are left out. Its PAW file is pslibrary's, regenerated with an added f projector that was set by agreement with VASP.", "The gap in r²SCAN is usually too narrow, but the 4f levels that are left out, above all Pr's and Tb's, can really lie inside a wide gap, and make the real one narrower still."], "values": {"bulk_modulus_GPa": 110, "shear_modulus_GPa": 45.1, "young_modulus_GPa": 119, "poisson_ratio": 0.32, "elastically_stable": true, "elastic_constants_GPa": {"C11": 182, "C12": 70.9, "C13": 85.8, "C22": 185, "C23": 72.1, "C33": 170, "C44": 28.4, "C55": 46.9, "C66": 55.5, "C15": 5.2, "C25": 0.7, "C35": 4.5, "C46": 5.1}, "density_g_per_cm3": 3.85, "hydrostatic_bulk_modulus_GPa": 110, "bulk_modulus_bounds_GPa": [110, 111], "shear_modulus_bounds_GPa": [43.4, 46.7], "universal_anisotropy_index": 0.39, "bulk_over_shear_modulus": 2.45, "young_moduli_along_x_y_z_GPa": [131, 146, 120], "linear_compressibilities_along_x_y_z_per_TPa": [2.82, 3.09, 3.17], "longitudinal_sound_speed_km_per_s": 6.65, "transverse_sound_speed_km_per_s": 3.42, "mean_sound_speed_km_per_s": 3.83, "debye_temperature_K": 494, "minimum_lattice_thermal_conductivity_W_per_m_K": 1.4}, "structure": {"cell": {"a": 8.057, "b": 15.962, "c": 3.525, "beta": 101.24}, "sites": [["Ca", "4b", 0, 0.112, 0], ["Ca", "4b", 0.1206, 0.317, 0.3254], ["Dy", "2a", 0.3612, 0, 0.6748], ["B", "2a", 0.7315, 0, 0.372], ["B", "4b", 0.3085, 0.1937, 0.754], ["O", "2a", 0.1896, 0, 0.0958], ["O", "2a", 0.557, 0, 0.2755], ["O", "4b", 0.1498, 0.1727, 0.5572], ["O", "4b", 0.318, 0.4253, 0.4201], ["O", "4b", 0.3304, 0.2681, 0.9526], ["O", "4b", 0.4445, 0.1407, 0.7485]], "relaxed_in": "r²SCAN", "starting_structure": "a calculated one from the Open Quantum Materials Database"}, "ground_state": {"method": "r²SCAN", "program": "our DFT code", "energy_above_hull_meV_per_atom": 3, "magnetic_order_without_4f_moments": "none"}, "run_times": {"this_property": ["Our DFT code, r²SCAN relaxation in a fixed cell for the elastic constants, 9 runs (18 atoms, 84 k-points): from 15 s (1 step) to 32 s (6 steps) on 16 vCPUs (AMD EPYC), summing to 3.7 min."]}}